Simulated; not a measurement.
{"formula": "Cu2CdSnSe3S", "space_group": "Cm", "property": "effective masses", "method": {"name": "r²SCAN without spin–orbit coupling or phonons, as the bare bands' conductivity masses, averaged over each edge's carriers at 300 K", "program": "The DFT code and BoltzTraP2 26.3.1", "known_error": "Our tests don't cover masses that fail their checks, or that are from a gap under 0.1 eV."}, "notes": ["Carrier masses, by BoltzTraP2 on the DFT code's bands in r²SCAN without spin–orbit coupling, whose gap is 0.07 eV. They are averaged over the carriers in all of a band edge's valleys at 300 K, with one relaxation time. The figures in these notes are only a guide, and aren't given as values.", "The remaining notes are on the crystal's structure and ground state.", "r²SCAN puts Cu's and Ag's filled d levels too high, so such a compound's gap is typically 0.6 to 1.1 eV too narrow, and can close."], "caution": "Some of these results are doubtful; see the notes after them.", "structure": {"cell": {"a": 8.172, "b": 8.185, "c": 6.962, "beta": 125.59}, "sites": [["Cu", "4b", 0, 0.2357, 0], ["Cd", "2a", 0.4854, 0, 0.4789], ["Sn", "2a", 0.9977, 0, 0.4849], ["Se", "2a", 0.6104, 0, 0.2018], ["Se", "4b", 0.1355, 0.2452, 0.7686], ["S", "2a", 0.0995, 0, 0.2129]], "relaxed_in": "r²SCAN", "starting_structure": "a calculated one from the Open Quantum Materials Database"}, "values": {"electron_mass_mₑ": null, "hole_mass_mₑ": null}, "ground_state": {"method": "r²SCAN", "program": "dft", "energy_above_hull_meV_per_atom": 13, "magnetic_order": "none"}, "notes_on_the_results": {"notes": ["Electrons, whose edge lies at Γ: 0.047 mₑ at 9° from the normal to the ab plane, 0.059 at 9° from a and 0.060 along b, with a harmonic mean of 0.055. Their density-of-states mass, with all bands and valleys, is 0.042 mₑ. At the edge's own wavevector, the next band lies 2.07 eV higher. Among the states within 0.1 eV of the edge, that vertical distance falls to about 1.98 eV.", "Holes, whose edge lies at Γ: 0.64 mₑ at 5° from the normal to the bc plane, 1.13 at 5° from c and 1.17 along b, with a harmonic mean of 0.91. Their density-of-states mass, with all bands and valleys, is 1.65 mₑ. At the edge's own wavevector, the next band lies 0.03 eV lower. Among the states within 0.1 eV of the edge, that vertical distance falls to about 0.01 eV.", "With a gap under 0.1 eV the masses are unsure, since a slight error in the levels could close it, or change a light mass greatly."]}, "run_times": {"this_property": ["r²SCAN single point with band energies, 5 runs (8 atoms, 245 k-points): from 11 s (bands at 72 k-points) to 24 s (bands at 320 k-points) on 16 vCPUs, summing to 91 s.", "r²SCAN single point with band energies (8 atoms, 245 k-points, bands at 18 k-points): 36 s on 4 vCPUs (AMD EPYC).", "BoltzTraP2, band interpolation and Boltzmann transport (8 atoms, 4 bands, 617 irreducible k-points): 28 s on 4 vCPUs (AMD EPYC).", "Together these used 29 vCPU-minutes."]}}